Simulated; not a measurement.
{"formula": "TiV3N4", "space_group": "Pm-3m", "property": "magnetic moments under pressure", "method": {"name": "r²SCAN, from cells of slightly less and more volume with the shape and atoms relaxed, at 0 K", "program": "dft", "known_error": "In our tests of r²SCAN on three strongly magnetic metals, the net moment's fall with pressure was within 12% of the measured one in two of them, but three times too small in YFe₂, and in 29 crystals whose d ln m/d ln V was 1 or more, another meta-GGA found no magnetic order in half, and typically differed by a factor of two in the rest."}, "notes": ["r²SCAN can give V, Cr or Mn moments that are too large, or that the real metal lacks, and may then make it far too soft. In one test, on ten metals in which a third or more of the atoms were of those elements and had at least 1 μB, three bulk moduli were 24 to 43% below the measured ones, and the rest within 18%.", "The remaining notes are on the crystal's structure and ground state.", "r²SCAN can give a metal moments that are too large, or that the real one lacks, and can choose the wrong order."], "caution": "The crystal's structure or ground state is in some doubt; see the notes after the results.", "values": {"log_moment_slope_with_log_volume": 1.09, "hydrostatic_bulk_modulus_GPa": 280}, "structure": {"cell": {"a": 4.18}, "sites": [["Ti", "1a", 0, 0, 0], ["V", "3c", 0, 0.5, 0.5], ["N", "1b", 0.5, 0.5, 0.5], ["N", "3d", 0.5, 0, 0]], "relaxed_in": "r²SCAN", "starting_structure": "an ordered model of a disordered alloy, made by putting other elements into a structure from the Materials Project or the Crystallography Open Database and relaxing it with the learned potential PET-OMat"}, "ground_state": {"method": "r²SCAN", "program": "dft", "energy_above_hull_meV_per_atom": 70, "magnetic_order": "antiferromagnetic"}, "notes_on_the_results": {"notes": ["With 2% less and more volume (steps of 0.02 in ln V), and the shape and atoms relaxed, in the same magnetic order, the pressure changes by +5.84 and −5.36 GPa, which is a bulk modulus of 280 GPa.", "The integral of the spin density's size, which is 0.67 μB per atom, changes by −2.22% when squeezed and by +2.15% when stretched, so d ln m/d ln V is 1.09.", "The remaining notes are on the crystal's structure and ground state.", "In its magnetic order, a distortion strains the crystal by up to 0.5%, which is averaged out in the structure that is given."]}, "run_times": {"this_property": ["r²SCAN relaxation in a fixed cell, 5 runs (16 atoms, 676 k-points, spin-polarised, 1 step): 11 s to 1.8 min each on 16 vCPUs (AMD EPYC), summing to 2.7 min."]}}